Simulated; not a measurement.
{"formula": "Y4Al", "space_group": "I4/m", "property": "orbital make-up of the electronic states", "method": {"name": "r²SCAN, with Löwdin's projections of the states", "program": "our DFT code", "known_error": "In our tests on 61 crystals, our DFT code and VASP agreed within 0.05 eV on a centre and 1 point on a share nine times in ten, but another choice of orbitals often changes a share by 10 to 60% of itself, and typically moves a centre by 0.1 eV, or by 0.3 for an early metal's d and 0.7 for a metal's p."}, "notes": ["Our DFT code projects the states on free atoms' orbitals, made orthogonal by Löwdin's method, and our own script averages over energy, so counts and shares are approximate.", "A shell's centre is the mean energy of the middle 80% of its filled states, over all its element's atoms, and its marks are the means around their 10% and 90% points. Its count includes its share of the bonds, so a formally empty shell has one too.", "Energies are from the Fermi level, and states are counted down to −17 eV. A shell may have gaps between its marks, so its centre is a mean and needn't be a level. Weight in a distant band can pull a mark far out, and the centre too.", "Densities of states are of both spins, and are converged to about 5%, except beside narrow peaks and in dips. Those at the Fermi level are averaged over about 0.1 eV, so beside a steep edge they take in its tail.", "The rest of the states lies in shells that aren't named, such as most elements' outer s, or in no orbital, as between the atoms. Most metals' empty p shells aren't projected on, so their neighbours' counts and shares take in part of that weight.", "The d shell of Y is wide enough to take in part of the neighbours' states, so its weight in the filled states and at the Fermi level can be too high.", "The remaining notes are on the crystal's structure and ground state.", "r²SCAN can give a metal moments that are too large, or that the real one lacks, and can choose the wrong order."], "values": {"filled_shells": {"Y 4d": {"electrons_per_atom": 2.0, "centre_eV": -1.16, "lower_mark_eV": -3.0, "upper_mark_eV": -0.2}, "Al 3p": {"electrons_per_atom": 2.4, "centre_eV": -1.89, "lower_mark_eV": -3.5, "upper_mark_eV": -0.5}}, "states_at_the_fermi_level_per_eV_per_atom": 0.76, "mean_states_per_eV_per_atom_in_ranges_from_the_fermi_level": {"−1.5 to 0 eV": 0.96, "−0.3 to 0 eV": 0.95, "0 to 0.3 eV": 0.51, "0 to 1.5 eV": 1.16}, "shares_at_the_fermi_level_percent": {"Y 4d": 79, "Al 3p": 9, "the rest": 12}, "states_at_the_fermi_level_per_eV_per_atom_of_its_element": {"Y 4d": 0.75, "Al 3p": 0.33}}, "structure": {"cell": {"a": 9.018, "c": 3.68}, "sites": [["Y", "8h", 0.233, 0.4183, 0], ["Al", "2a", 0, 0, 0]], "relaxed_in": "r²SCAN", "starting_structure": "a calculated one from the Alexandria database"}, "ground_state": {"method": "r²SCAN", "program": "our DFT code", "energy_above_hull_meV_per_atom": 36, "magnetic_order": "antiferromagnetic"}, "notes_on_the_results": {"notes": ["Within 1.5 eV of the Fermi level the density of states, per eV and atom and averaged over about 0.1 eV, is highest (1.64) at +1.25 eV. Within 1.5 eV of the Fermi level it is lowest (0.48) at +0.15 eV."]}, "run_times": {"this_property": ["Our DFT code, r²SCAN single point with density of states, 2 runs (10 atoms, 160 k-points, 1,152-point k-mesh for the density of states, spin-polarised): 58 to 59 s each on 16 vCPUs (AMD EPYC)."]}}